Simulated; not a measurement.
{"reaction": "[Ca(H₂O)₈]²⁺ + C₂H₆O₇P₂²⁻ ⇌ [Ca(C₂H₆O₇P₂)(H₂O)₅] + 3 H₂O", "what": "Binding of C₂H₆O₇P₂²⁻, to give Ca(II) with 1 × 1-hydroxyethane-1,1-diphosphonate, at a net charge of 0", "ligand": {"name": "1-hydroxyethane-1,1-diphosphonate", "as_a_neutral_molecule": "C₂H₈O₇P₂", "SMILES_without_its_movable_protons,_and_with_its_donors_numbered": "[O-:1]P([O-:2])(=[O:3])C(C)([O-:7])P([O-:4])([O-:5])=[O:6]"}, "about": "An equilibrium in water at 25 °C and infinite dilution, of the sort that decides what wet etches, cleans and polishes dissolve and keep in solution. A complex here has one central atom, and is given in its lowest form found, with whatever number of bound waters that has. Ions and ligands are crossed to fill series, so many of these species would really precipitate, polymerise or react further, or form too slowly to be seen, and none of that is considered.", "series": ["Binding of C₂H₆O₇P₂²⁻, to give M(II) with 1 × 1-hydroxyethane-1,1-diphosphonate, at a net charge of 0", "Binding of L, with a charge of −2, to give Ca(II) with 1 × L, at a net charge of 0", "Binding of C₂H₆O₇P₂²⁻, to give Ca(II) with n × 1-hydroxyethane-1,1-diphosphonate, at a net charge of +2 − 2n"], "method": {"solvent": "There are two models of the water, both inside a continuum. The fuller one gives each solute 12 explicit outer waters, beyond any that are bound to its centre. The other has no outer waters. The continuum has no hydrogen bonds, and hydrates small or highly charged ions too weakly, so without outer waters a reaction that neutralises charge is often too favourable by many powers of ten.", "structures": "The learned potential OrbMol-v2, with a cheap continuum and corrections from DFT, searched the number of bound waters, the donors, the protons' places, the shape and the conformation. The lowest forms were then relaxed in B3LYP-D4 by PySCF, in C-PCM water with SMD's radii, with def2-SVP on H to F, def2-TZVP on heavier atoms (less the main groups' f functions), and diffuse functions on N, chalcogens and halogens. They were ranked by their free energy in ωB97M-V, the main method, less 8 kJ/mol for each bound water, which is our estimate of its gain from outer waters. The lowest was given outer waters, as were any close second and any likely form with one or two more bound waters, which may last only among outer ones. The lowest of those was then taken, by that method and the potential's vibrations, or by DFT's own where those were in doubt. It's used in every method. The model with no outer waters uses the form from which that cluster was begun, which needn't be its own lowest. Except under its clusters, a species is described below as it is with no outer waters.", "outer_waters": "The learned potential searched about 250 arrangements of the outer waters on that form, and B3LYP-D4 relaxed the whole of the likeliest cluster in which the solute keeps its protons and ligands. Its vibrations are from one-sided differences of DFT's forces, less the potential's estimate of their anharmonic error. A solute X has the chemical potential of X(H₂O)₁₂, less that of (H₂O)₁₂ at a twelfth of the liquid's concentration. One minimum so stands for the liquid's many arrangements. Bound waters may come off as it relaxes, which leaves more than 12 outer ones, and those further ones are subtracted at water's own chemical potential. The solute's conformation isn't searched again among the waters, so it may keep an inner hydrogen bond that they would really open. A free ligand, or an ion with only water's ligands, usually has the mean of two or three independent searches. Any CCSD(T) value with outer waters is ωB97M-V's, plus what CCSD(T) changes in the reaction without them, in which each proton is for this counted as H₃O⁺ less H₂O. There is none if a species has another form among the waters.", "free_energies": "All methods share the terms for nuclear motion: a rigid rotor with B3LYP-D4's unscaled harmonic vibrations, from differences of its forces, with Grimme's free-rotor entropy for modes under about 100 cm⁻¹. Small imaginary wavenumbers, which waters' nearly free turns often give, count as real. The terms include the spin's multiplicity and the symmetry number, which for a complex and its clusters is that of its donors on the nearest ideal polyhedron, halved if it's chiral and its ligand isn't. A linear complex has the whole molecule's, if that is larger. Other forms, conformers and orbital degeneracy aren't counted. Solutes are at 1 mol/L, and water is the pure liquid.", "open_forms": "Where one of the free ligand's lowest forms was closed by a hydrogen bond from an acidic OH, its open conformers were searched too, and the lowest was also given outer waters, unless it lay far higher.", "energies": "Final energies are single points by PySCF, in the def2-TZVPD basis with density fitting, in SMD's continuum of water at 25 °C, with SMD18's radii for Br and I and at least 2 Å for each metal. Elements past Kr have def2's scalar-relativistic core potentials, and there is no other relativity, no spin–orbit coupling and no counterpoise correction. The second continuum is C-PCM, with 1.2 times the van der Waals radii (1.32 Å for H, and at least 2.4 Å for metals) and no surface tensions. The values in a vacuum are on the same structures. There most ions with two or more negative charges don't bind their last electrons, which only the basis holds in.", "water": "With outer waters, a water molecule's chemical potential is the step from (H₂O)₁₂ to (H₂O)₁₃, by the means of about 16 searches of each. Without them, it's that of one molecule in the continuum, at 55.34 mol/L.", "properties": "Charges, spins and Wiberg's bond orders are of ωB97M-V's orbitals in SMD, in intrinsic atomic orbitals that are built on the free atoms' Hartree–Fock orbitals. The frontier levels are that calculation's too, where the lowest empty one is often a diffuse state, and the dipole is about the centre of mass.", "tests": "Of 464 species that were searched again with twice the starts, 13 came out over 14 kJ/mol lower with outer waters, which is 2.5 powers of ten in a constant, and 13 as much higher. The largest fall was 25 kJ/mol. Of 925 searches of outer waters on ions that had several, 1 ended over 25 kJ/mol above their middle one, or the lower of two. Such a stray is left out, but wouldn't be noticed in a complex with a ligand, which nearly always has only one. In 189 reactions with no outer waters, ωB97M-V/def2-QZVPPD was 2.9 kJ/mol from the main method on average (4.2% of their free energies' mean size). In 189 reactions with no outer waters, ωB97M-V by Psi4 was 0.9 kJ/mol from the main method on average (1.3% of their free energies' mean size).", "runs": "The runs below include those on rival forms, whose warnings needn't apply to the forms that are used."}, "results": [{"model": "with 12 outer waters", "equation": "[Ca(H₂O)₈]²⁺ + C₂H₆O₇P₂²⁻ ⇌ [Ca(C₂H₆O₇P₂)(H₂O)₅] + 3 H₂O", "known_error": "Against 553 binding constants that were measured, or follow from measured constants, ωB97M-V's values with 12 outer waters were 2.5 powers of ten off on average (50% of their mean size), with a mean error of +1.8. The other methods' average misses were: PBE0-D3(BJ) 3.3, r²SCAN-D4 2.9, CCSD(T) 2.5 (on 131). Between like-charged cases that differ only in the ion or the ligand, the 2741 changes were off by 67% of their measured mean size, and 92% of the 1754 of a power of ten or more had the right sign. Within one oxidation state, the 2708 changes were off by 67% of their measured mean size, and 92% of the 1736 of a power of ten or more had the right sign. The check of ωB97M-V, whose marks were 2 powers of ten, 50% and 85%, was missed. For the 172 with a ligand that we class, like this one, as binding by two donors, the mean error was +2.3, with a standard deviation of 1.8. For the 77 with this case's charges, the mean error was +2.1, with a standard deviation of 2.1. For the 14 with this ion, the mean error was +2.7, with a standard deviation of 3.2. For the 5 with this ligand, the mean error was +2.5, with a standard deviation of 1.8.", "scatter": "Independent searches of one solute's outer waters scatter by about 6 kJ/mol, which here is a standard deviation of about 1.4 in the value.", "log₁₀ K of binding": {"ωB97M-V": 6.1, "PBE0-D3(BJ)": 9.2, "r²SCAN-D4": 6.3}, "agreement": "The 3 methods agree in sign, and span 3.1, or 51% of ωB97M-V's value. They share the structures and the model of the water, whose errors aren't in that spread."}, {"model": "with no outer waters", "equation": "[Ca(H₂O)₉]²⁺ + C₂H₆O₇P₂²⁻ ⇌ [Ca(C₂H₆O₇P₂)(H₂O)₅] + 4 H₂O", "known_error": "Against 553 binding constants that were measured, or follow from measured constants, ωB97M-V's values with no outer waters were 9.3 powers of ten off on average (185% of their mean size), with a mean error of +9.3. The other methods' average misses were: PBE0-D3(BJ) 10.0, r²SCAN-D4 10.1, LC-ωPBE-D3(BJ) 10.4, CCSD(T) 9.1 (on 188). Between like-charged cases that differ only in the ion or the ligand, the 2741 changes were off by 121% of their measured mean size, and 93% of the 1754 of a power of ten or more had the right sign. Within one oxidation state, the 2708 changes were off by 120% of their measured mean size, and 93% of the 1736 of a power of ten or more had the right sign. The check of ωB97M-V, whose marks were 2 powers of ten, 50% and 85%, was missed. For the 172 with a ligand that we class, like this one, as binding by two donors, the mean error was +9.8, with a standard deviation of 4.6. For the 77 with this case's charges, the mean error was +10.2, with a standard deviation of 3.4. For the 14 with this ion, the mean error was +9.7, with a standard deviation of 5.2. For the 5 with this ligand, the mean error was +17.5, with a standard deviation of 4.3.", "log₁₀ K of binding": {"ωB97M-V": 14.6, "PBE0-D3(BJ)": 16.6, "r²SCAN-D4": 14.4, "LC-ωPBE-D3(BJ)": 17.3}, "agreement": "The 4 methods agree in sign, and span 2.9, or 20% of ωB97M-V's value. They share the structures and the model of the water, whose errors aren't in that spread.", "in_another_continuum": {"ωB97M-V in C-PCM": 17.1}}], "free_energy's_parts_kJ_per_mol": {"ωB97M-V energy in a vacuum": -1259.6, "ωB97M-V SMD solvation": 1217.8, "B3LYP-D4 nuclear motion, with spin and symmetry": -41.4, "total with no outer waters": -83.1, "ωB97M-V change to the model with outer waters": 48.4, "total with 12 outer waters": -34.8}, "species": [{"species": "[Ca(H₂O)₉]²⁺", "spin": "singlet", "coordination_number": 9, "shape": "tricapped trigonal prismatic", "bonds_to_the_centre": [{"donor": "H₂O", "B3LYP-D4_lengths_Å": [2.472, 2.479, 2.487, 2.487, 2.497, 2.512, 2.567, 2.656, 2.677], "ωB97M-V_bond_orders": [0.06, 0.06, 0.05, 0.06, 0.05, 0.05, 0.04, 0.04, 0.04]}], "ωB97M-V_charges_e": {"Ca": 1.75, "H₂O, on average": 0.03}, "most_positive_proton": {"on": "O", "ωB97M-V_charge_e": 0.421, "B3LYP-D4_bond_length_Å": 0.97}, "ωB97M-V_levels_eV": {"highest filled": -11.918, "lowest empty": 0.294}, "ωB97M-V_dipole_D": 3.21, "ωB97M-V_SMD_solvation_energy_kJ_per_mol": -825.2, "B3LYP-D4_zero_point_energy_kJ_per_mol": 558.8, "symmetry_number": 6, "searched": {"relaxations by the learned potential": 264, "constitutions ranked by DFT": 12, "forms that DFT began to relax": 6}, "other_forms": [{"form": "[Ca(H₂O)₈]²⁺", "spin": "singlet", "shape": "square antiprismatic", "donors": {"H₂O": 8}, "free_energy_above_it_with_no_outer_waters_kJ_per_mol": {"ωB97M-V": -18.5, "PBE0-D3(BJ)": -20.8, "r²SCAN-D4": -16.7, "LC-ωPBE-D3(BJ)": -23.5}}, {"form": "[Ca(H₂O)₇]²⁺", "spin": "singlet", "shape": "pentagonal bipyramidal", "donors": {"H₂O": 7}, "free_energy_above_it_with_no_outer_waters_kJ_per_mol": {"ωB97M-V": -15.8, "PBE0-D3(BJ)": -21.1, "r²SCAN-D4": -13.0, "LC-ωPBE-D3(BJ)": -25.9}}], "forms_compared_with_outer_waters": {"about": "Each is from its own search, and as DFT left it. Their free energies are by ωB97M-V and the learned potential's vibrations, and are unsure by about 10 kJ/mol. ", "forms": [{"form": "[Ca(H₂O)₈]²⁺", "spin": "singlet", "shape": "dodecahedral", "donors": {"H₂O": 8}, "free_energy_kJ_per_mol": 0}, {"form": "[Ca(H₂O)₈]²⁺", "spin": "singlet", "shape": "square antiprismatic", "donors": {"H₂O": 8}}]}, "its_clusters_with_outer_waters": [{"its_form_in_this_cluster": {"form": "[Ca(H₂O)₈]²⁺", "spin": "singlet", "shape": "dodecahedral", "donors": {"H₂O": 8}}, "hydrogen_bonds_given_to_the_outer_waters": 13, "hydrogen_bonds_taken_from_them": 6, "ωB97M-V_charge_on_them_e": 0.41, "B3LYP-D4_bonds_to_the_centre_Å": {"H₂O": [2.457, 2.47, 2.472, 2.488, 2.489, 2.501, 2.555, 2.726]}, "ωB97M-V_chemical_potential_less_that_with_no_outer_waters_kJ_per_mol": 3.6}, {"its_form_in_this_cluster": {"form": "[Ca(H₂O)₈]²⁺", "spin": "singlet", "shape": "square antiprismatic", "donors": {"H₂O": 8}}, "hydrogen_bonds_given_to_the_outer_waters": 13, "hydrogen_bonds_taken_from_them": 5, "ωB97M-V_charge_on_them_e": 0.48, "B3LYP-D4_bonds_to_the_centre_Å": {"H₂O": [2.448, 2.454, 2.456, 2.528, 2.542, 2.543, 2.567, 2.571]}, "ωB97M-V_chemical_potential_less_that_with_no_outer_waters_kJ_per_mol": 7.1}]}, {"species": "C₂H₆O₇P₂²⁻", "spin": "singlet", "the_ligands'_movable_protons_are_on": {"phosphoryl O": 2, "alcohol O": 1}, "most_positive_proton": {"on": "O", "ωB97M-V_charge_e": 0.421, "B3LYP-D4_bond_length_Å": 0.972}, "ωB97M-V_most_negative_donor's_charge_e": -1.14, "ωB97M-V_levels_eV": {"highest filled": -9.209, "lowest empty": 0.97}, "ωB97M-V_dipole_D": 12.96, "ωB97M-V_SMD_solvation_energy_kJ_per_mol": -886.7, "B3LYP-D4_zero_point_energy_kJ_per_mol": 276.3, "symmetry_number": 1, "searched": {"relaxations by the learned potential": 528, "constitutions ranked by DFT": 3, "forms that DFT began to relax": 5}, "other_forms": [{"form": "C₂H₆O₇P₂²⁻", "spin": "singlet", "the_ligands'_movable_protons_are_on": {"phosphoryl O": 2, "alcohol O": 1}, "conformation": "closed by a hydrogen bond from an acidic OH to another of its oxygens", "free_energy_above_it_with_no_outer_waters_kJ_per_mol": {"ωB97M-V": -16.5, "PBE0-D3(BJ)": -21.4, "r²SCAN-D4": -20.1, "LC-ωPBE-D3(BJ)": -18.7}}], "forms_compared_with_outer_waters": {"about": "Each is from its own search, and as DFT left it. Their free energies are by ωB97M-V and the learned potential's vibrations, and are unsure by about 10 kJ/mol. ", "forms": [{"form": "C₂H₆O₇P₂²⁻", "spin": "singlet", "the_ligands'_movable_protons_are_on": {"phosphoryl O": 2, "alcohol O": 1}, "free_energy_kJ_per_mol": 0}, {"form": "C₂H₆O₇P₂²⁻", "spin": "singlet", "the_ligands'_movable_protons_are_on": {"phosphoryl O": 2, "alcohol O": 1}, "conformation": "closed by a hydrogen bond from an acidic OH to another of its oxygens", "free_energy_kJ_per_mol": 5}]}, "its_clusters_with_outer_waters": [{"hydrogen_bonds_given_to_the_outer_waters": 3, "hydrogen_bonds_taken_from_them": 12, "ωB97M-V_charge_on_them_e": -0.51, "ωB97M-V_chemical_potential_less_that_with_no_outer_waters_kJ_per_mol": -48.8}, {"hydrogen_bonds_given_to_the_outer_waters": 3, "hydrogen_bonds_taken_from_them": 10, "ωB97M-V_charge_on_them_e": -0.44, "ωB97M-V_chemical_potential_less_that_with_no_outer_waters_kJ_per_mol": -50.6}, {"hydrogen_bonds_given_to_the_outer_waters": 2, "hydrogen_bonds_taken_from_them": 11, "ωB97M-V_charge_on_them_e": -0.51, "ωB97M-V_chemical_potential_less_that_with_no_outer_waters_kJ_per_mol": -40.6}]}, {"species": "[Ca(C₂H₆O₇P₂)(H₂O)₅]", "spin": "singlet", "coordination_number": 7, "shape": "capped trigonal prismatic", "opposite_each_other": ["H₂O and phosphoryl O of C₂H₆O₇P₂"], "bonds_to_the_centre": [{"donor": "phosphoryl O of C₂H₆O₇P₂", "B3LYP-D4_lengths_Å": [2.303, 2.372], "ωB97M-V_bond_orders": [0.08, 0.07]}, {"donor": "H₂O", "B3LYP-D4_lengths_Å": [2.411, 2.441, 2.442, 2.471, 2.51], "ωB97M-V_bond_orders": [0.06, 0.06, 0.06, 0.06, 0.05]}], "ωB97M-V_charges_e": {"Ca": 1.75, "C₂H₆O₇P₂": -1.89, "H₂O, on average": 0.03}, "the_ligands'_movable_protons_are_on": {"phosphoryl O": 2, "alcohol O": 1}, "most_positive_proton": {"on": "O", "ωB97M-V_charge_e": 0.432, "B3LYP-D4_bond_length_Å": 0.973}, "ωB97M-V_levels_eV": {"highest filled": -9.408, "lowest empty": 0.457}, "ωB97M-V_dipole_D": 30.0, "ωB97M-V_SMD_solvation_energy_kJ_per_mol": -370.9, "B3LYP-D4_zero_point_energy_kJ_per_mol": 598.3, "symmetry_number": 1, "searched": {"relaxations by the learned potential": 308, "constitutions ranked by DFT": 32, "forms that DFT began to relax": 9}, "other_forms": [{"form": "[Ca(C₂H₆O₇P₂)(H₂O)₆]", "spin": "singlet", "shape": "dodecahedral", "donors": {"phosphoryl O of C₂H₆O₇P₂": 2, "H₂O": 6}, "the_ligands'_movable_protons_are_on": {"phosphoryl O": 2, "alcohol O": 1}, "free_energy_above_it_with_no_outer_waters_kJ_per_mol": {"ωB97M-V": 4.6, "PBE0-D3(BJ)": 7.0, "r²SCAN-D4": 3.7, "LC-ωPBE-D3(BJ)": 8.2}}, {"form": "[Ca(C₂H₆O₇P₂)(H₂O)₄]", "spin": "singlet", "shape": "octahedral", "donors": {"phosphoryl O of C₂H₆O₇P₂": 2, "H₂O": 4}, "the_ligands'_movable_protons_are_on": {"phosphoryl O": 2, "alcohol O": 1}, "free_energy_above_it_with_no_outer_waters_kJ_per_mol": {"ωB97M-V": 15.3, "PBE0-D3(BJ)": 11.9, "r²SCAN-D4": 17.8, "LC-ωPBE-D3(BJ)": 11.5}}], "B3LYP-D4_harmonic_wavenumbers_cm⁻¹": "21 37 57 69 80 82 100 111 114 116 120 134 139 155 163 164 167 172 182 187 191 200 207 218 221 228 233 245 250 264 271 277 282 289 290 301 311 343 363 371 381 396 398 417 447 447 470 493 505 517 536 620 658 663 749 789 821 841 932 984 1044 1058 1092 1113 1134 1146 1172 1215 1372 1389 1433 1445 1578 1578 1580 1598 1598 3044 3129 3146 3373 3452 3515 3748 3761 3769 3770 3773 3820 3837 3847 3849 3853", "B3LYP-D4_atoms_Å": "Ca 0.000 0.000 0.000; O 1.232 -0.201 1.935; P 1.091 -0.119 3.442; O 1.353 1.399 3.926; O 1.967 -1.016 4.258; C -0.711 -0.388 3.835; C -0.963 -0.249 5.336; O -1.075 -1.721 3.460; P -1.709 0.837 2.861; O -1.847 0.318 1.453; O -3.157 0.914 3.560; O -1.085 2.205 3.024; H -2.008 -0.505 5.564; H -0.305 -0.932 5.893; H -0.772 0.776 5.679; O -0.770 -2.287 0.689; O 1.074 1.121 -1.884; O -1.773 -0.154 -1.626; O 1.548 -1.572 -1.047; O 0.200 2.397 0.568; H 0.609 1.977 3.619; H -0.953 -1.860 2.496; H -3.719 0.137 3.396; H -1.647 -2.577 0.390; H -0.193 -3.056 0.559; H 0.948 2.060 -2.090; H 1.290 0.698 -2.728; H -1.651 -0.239 -2.584; H -2.643 -0.539 -1.440; H 1.777 -2.418 -0.634; H 2.367 -1.263 -1.465; H -0.253 2.537 1.432; H -0.144 3.083 -0.023", "forms_compared_with_outer_waters": {"about": "Each is from its own search, and as DFT left it. Their free energies are by ωB97M-V and the learned potential's vibrations, and are unsure by about 10 kJ/mol. ", "forms": [{"form": "[Ca(C₂H₆O₇P₂)(H₂O)₅]", "spin": "singlet", "shape": "capped trigonal prismatic", "donors": {"phosphoryl O of C₂H₆O₇P₂": 2, "H₂O": 5}, "the_ligands'_movable_protons_are_on": {"phosphoryl O": 2, "alcohol O": 1}, "free_energy_kJ_per_mol": 0}, {"form": "[Ca(C₂H₆O₇P₂)(H₂O)₆]", "spin": "singlet", "shape": "dodecahedral", "donors": {"phosphoryl O of C₂H₆O₇P₂": 2, "H₂O": 6}, "the_ligands'_movable_protons_are_on": {"phosphoryl O": 2, "alcohol O": 1}, "free_energy_kJ_per_mol": 14}]}, "its_clusters_with_outer_waters": [{"hydrogen_bonds_given_to_the_outer_waters": 8, "hydrogen_bonds_taken_from_them": 9, "ωB97M-V_charge_on_them_e": -0.03, "B3LYP-D4_bonds_to_the_centre_Å": {"phosphoryl O of C₂H₆O₇P₂": [2.31, 2.32], "H₂O": [2.413, 2.468, 2.476, 2.498, 2.536]}, "ωB97M-V_chemical_potential_less_that_with_no_outer_waters_kJ_per_mol": -29.1}], "the_first_cluster's_B3LYP-D4_atoms_Å": "Ca 0.000 0.000 0.000; O 1.187 -0.284 1.973; P 0.944 -0.343 3.460; O 1.226 1.086 4.143; O 1.756 -1.362 4.216; C -0.874 -0.610 3.748; C -1.198 -0.577 5.242; O -1.237 -1.906 3.261; P -1.810 0.715 2.840; O -1.824 0.363 1.369; O -3.315 0.670 3.378; O -1.196 2.049 3.203; H -2.254 -0.840 5.395; H -0.574 -1.306 5.778; H -1.020 0.418 5.669; O -0.586 -2.314 0.656; O 0.329 1.518 -1.917; O -1.836 -0.600 -1.584; O 1.654 -1.254 -1.230; O 0.412 2.361 0.828; H 0.518 1.728 3.895; H -0.959 -2.029 2.317; H -3.755 -0.185 3.082; H -1.423 -2.692 0.320; H 0.144 -2.959 0.510; H -0.303 2.265 -1.810; H 0.136 1.140 -2.788; H -1.364 -1.002 -2.357; H -2.338 0.154 -1.930; H 1.877 -2.090 -0.758; H 2.494 -0.731 -1.320; H 0.015 2.407 1.721; H -0.126 2.973 0.285; O 3.807 0.371 -1.319; H 3.899 0.812 -2.177; H 3.565 1.091 -0.682; O -2.276 4.268 1.918; H -1.985 4.143 0.996; H -1.854 3.521 2.406; O 2.984 -3.275 2.736; H 2.547 -2.566 3.275; H 3.910 -2.997 2.662; O -4.710 2.913 1.914; H -3.917 3.500 1.939; H -4.446 2.158 2.471; O 1.817 -3.538 0.306; H 2.020 -4.425 -0.026; H 2.274 -3.459 1.187; O 2.400 -1.058 6.853; H 2.147 -1.180 5.906; H 2.256 -1.926 7.258; O -1.476 3.430 -0.929; H -2.279 2.854 -0.798; H -1.762 4.186 -1.464; O -3.493 1.715 -0.350; H -4.077 2.177 0.291; H -2.933 1.158 0.241; O -3.299 -2.368 -0.068; H -3.840 -2.962 -0.608; H -2.917 -1.708 -0.694; O 3.148 2.274 0.541; H 3.475 3.156 0.306; H 2.175 2.384 0.663; O -4.008 -1.792 2.599; H -3.885 -1.908 1.629; H -3.145 -2.086 2.961; O -0.100 -1.765 -3.327; H 0.648 -1.606 -2.705; H 0.129 -1.280 -4.133"}], "run_times": ["a search by a learned potential (OrbMol-v2, with a cheap continuum), with single points by B3LYP-D4 in C-PCM water in PySCF, 2 runs (3 to 28 atoms): 18 to 263 s each on 8 vCPUs (AMD EPYC).", "relaxation of the likeliest forms by B3LYP-D4 in C-PCM water, in PySCF, 4 runs (17 to 28 atoms): 205 to 1,302 s each on 8 vCPUs (AMD EPYC).", "a search by a learned potential (OrbMol-v2, with a cheap continuum), with single points and forces by B3LYP-D4 in C-PCM water in PySCF (28 atoms): 265 s on 8 vCPUs (AMD EPYC).", "relaxation of the likeliest forms by B3LYP-D4 in C-PCM water, in PySCF (3 atoms): 17 s on 4 vCPUs (AMD EPYC).", "vibrations by B3LYP-D4 in C-PCM water, in PySCF (3 atoms): 5 s on 4 vCPUs (AMD EPYC).", "def2-TZVPD single points in PySCF, in four functionals in SMD water, and in ωB97M-V also in C-PCM and a vacuum, 11 runs (3 to 28 atoms): 11 to 1,006 s each on 4 vCPUs (AMD EPYC, Intel Xeon).", "vibrations by B3LYP-D4 in C-PCM water, in PySCF, 6 runs (17 to 28 atoms): 278 to 791 s each on 16 vCPUs (AMD EPYC, Intel Xeon).", "a search of outer waters by a learned potential (OrbMol-v2, with a cheap continuum), 12 runs (53 to 72 atoms): 618 to 1,740 s each on 32 vCPUs (AMD EPYC, Intel Xeon).", "relaxation with outer waters by B3LYP-D4 in C-PCM water, in PySCF, 10 runs (53 to 64 atoms): 677 to 1,506 s each on 16 vCPUs (AMD EPYC, Intel Xeon).", "def2-TZVPD single points in PySCF, in three functionals in SMD water, 10 runs (53 to 64 atoms): 619 to 1,053 s each on 32 vCPUs (AMD EPYC, Intel Xeon).", "vibrations with outer waters by B3LYP-D4 in C-PCM water, in PySCF, 17 runs (53 to 69 atoms): 1,894 to 4,193 s each on 32 vCPUs (AMD EPYC, Intel Xeon).", "a search by a learned potential (OrbMol-v2, with a cheap continuum), with single points by B3LYP-D4 in C-PCM water in PySCF (17 atoms): 123 s on 16 vCPUs (AMD EPYC).", "a search by a learned potential (OrbMol-v2, with a cheap continuum), with single points and forces by B3LYP-D4 in C-PCM water in PySCF, 2 runs (17 to 39 atoms): 117 to 1,548 s each on 16 vCPUs (AMD EPYC, Intel Xeon).", "relaxation of the likeliest forms by B3LYP-D4 in C-PCM water, in PySCF, 2 runs (36 to 39 atoms): 476 to 1,759 s each on 16 vCPUs (AMD EPYC).", "def2-TZVPD single points in PySCF, in four functionals in SMD water, and in ωB97M-V also in C-PCM and a vacuum, 2 runs (30 to 33 atoms): 1,186 to 1,204 s each on 8 vCPUs (AMD EPYC, Intel Xeon).", "def2-TZVPD single points in PySCF, in four functionals in SMD water, and in ωB97M-V also in C-PCM and a vacuum, 3 runs (36 to 39 atoms): 876 to 1,155 s each on 16 vCPUs (AMD EPYC, Intel Xeon).", "vibrations by B3LYP-D4 in C-PCM water, in PySCF, 6 runs (30 to 36 atoms): 744 to 1,699 s each on 32 vCPUs (AMD EPYC, Intel Xeon).", "relaxation with outer waters by B3LYP-D4 in C-PCM water, in PySCF, 2 runs (69 to 72 atoms): 1,442 to 1,955 s each on 32 vCPUs (AMD EPYC, Intel Xeon).", "def2-TZVPD single points in PySCF, in three functionals in SMD water, 2 runs (69 to 72 atoms): 1,228 to 1,240 s each on 60 vCPUs (AMD EPYC, Intel Xeon)."]}